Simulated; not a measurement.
{"formula": "RbHf2(PO4)3", "space_group": "R-3c", "property": "orbital make-up of the electronic states", "method": {"name": "r²SCAN, with Löwdin's projections of the states", "program": "our DFT code", "known_error": "In our tests on 61 crystals, our DFT code and VASP agreed within 0.05 eV on a centre and 1 point on a share nine times in ten, but another choice of orbitals often changes a share by 10 to 60% of itself, and typically moves a centre by 0.1 eV, or by 0.3 for an early metal's d and 0.7 for a metal's p."}, "notes": ["Our DFT code projects the states on free atoms' orbitals, made orthogonal by Löwdin's method, and our own script averages over energy, so counts and shares are approximate.", "A shell's centre is the mean energy of the middle 80% of its filled states, over all its element's atoms, and its marks are the means around their 10% and 90% points. Its count includes its share of the bonds, so a formally empty shell has one too.", "What a shell has below the lowest energy that is counted, as in the 2s bands of N, O and F, is left out, so its count can be short.", "Energies are from the valence-band top, and states are counted down to −12 eV, or −17 for Rb 4p. A shell may have gaps between its marks, so its centre is a mean and needn't be a level. Weight in a distant band can pull a mark far out, and the centre too.", "The shares of the highest filled and the lowest empty state are means over any states that are degenerate with them. Those within 0.3 eV can differ, since a flatter band nearby can outweigh that state.", "The rest of the states lies in shells that aren't named, such as most elements' outer s, or in no orbital, as between the atoms. Most metals' empty p shells aren't projected on, so their neighbours' counts and shares take in part of that weight.", "These states are calculated without spin–orbit coupling, which would split Hf 5d and Rb 4p.", "The remaining notes are on the crystal's structure and ground state.", "The gap in r²SCAN is typically 20 to 30% too narrow, by our tests."], "structure": {"cell": {"a": 8.658, "c": 24.414}, "sites": [["Rb", "6b", 0, 0, 0], ["Hf", "12c", 0, 0, 0.1513], ["P", "18e", 0.2847, 0, 0.25], ["O", "36f", 0.0262, 0.2011, 0.9001], ["O", "36f", 0.0562, 0.2145, 0.2008]], "relaxed_in": "r²SCAN", "starting_structure": "a calculated one from the Materials Cloud three-dimensional crystals database, as copied in the data set Massive Atomic Diversity"}, "values": {"filled_shells": {"Rb 4p": {"electrons_per_atom": 6.0, "centre_eV": -8.27, "lower_mark_eV": -8.5, "upper_mark_eV": -7.8}, "Hf 5d": {"electrons_per_atom": 1.7, "centre_eV": -3.95, "lower_mark_eV": -7.3, "upper_mark_eV": -1.2}, "P 3p": {"electrons_per_atom": 1.0, "centre_eV": -5.04, "lower_mark_eV": -6.2, "upper_mark_eV": -2.4}, "O 2p": {"electrons_per_atom": 5.0, "centre_eV": -2.68, "lower_mark_eV": -6.3, "upper_mark_eV": -0.4}}, "shares_within_0.3_eV_of_the_valence_band_top_percent": {"O 2p": 98, "the rest": 1}, "shares_within_0.3_eV_of_the_conduction_band_bottom_percent": {"Hf 5d": 75, "O 2p": 9, "P 3p": 7, "the rest": 9}, "shares_of_the_highest_filled_state_percent": {"O 2p": 99, "the rest": 1}, "shares_of_the_lowest_empty_state_percent": {"Hf 5d": 71, "P 3p": 9, "O 2p": 7, "the rest": 13}}, "ground_state": {"method": "r²SCAN", "program": "our DFT code", "energy_above_hull_meV_per_atom": 0, "magnetic_order": "none"}, "notes_on_the_results": {"notes": ["The highest energy at which Rb 4p holds most of the states is −8.20 eV, with no empty range between that and the next filled states."]}, "run_times": {"this_property": ["Our DFT code, r²SCAN single point with density of states (36 atoms, 4×4×4 k-mesh, 8×8×8 k-mesh for the density of states): 60 s on 16 vCPUs (AMD EPYC)."]}}